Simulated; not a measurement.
{"formula": "LaInPO", "space_group": "R-3m", "property": "surface energy and band edges", "of": {"face": "(0 1 -1 2)", "termination": "In, with P at 0.42 Å beneath it as cut"}, "method": {"name": "r²SCAN on a slab, with HSE06 for the band edges that are marked so", "program": "dft", "known_error": "In our tests on ten faces, ionisation energies were on average 0.4 eV off in HSE06 and 0.8 in r²SCAN, and up to 1.1 and 1.7 too low (MgO), and seven faces' affinities 0.3 and 0.4 eV off on average, and up to 0.9 and 1.2; the surface energy is untested."}, "notes": ["The band edges are the crystal's own, and leave out the face's states in the gap.", "The cut breaks 7.8 In–P (2.61 Å), 3.9 La–O (2.43 Å), 3.9 La–P (3.15 Å) and 2.0 In–In (2.79 Å) bonds per nm², for the two new faces together.", "The slab is bare and stoichiometric. A learned potential (PET-OMat) chose its cut and starting positions, from which r²SCAN relaxed it, with its middle held. A reconstruction may have been missed.", "The remaining notes are on the crystal's structure and ground state.", "The gap in r²SCAN is typically 20 to 30% too narrow, by our tests."], "caution": "Some of these results are doubtful; see the notes after them.", "structure": {"cell": {"a": 4.064, "c": 36.991}, "sites": [["La", "6c", 0, 0, 0.2077], ["In", "6c", 0, 0, 0.0377], ["P", "6c", 0, 0, 0.4022], ["O", "6c", 0, 0, 0.1428]], "relaxed_in": "r²SCAN", "starting_structure": "a guess, made by putting other elements into another crystal's structure, and relaxing or resizing it with learned potentials", "slab": {"atoms": 80, "thickness_A": 17.3, "surface_cell": {"a": 8.13, "b": 12.55, "gamma": 90.0}}}, "values": {"surface_energy_J_per_m2": 0.86, "ionisation_energy_eV": 4.23, "electron_affinity_eV": 2.33, "ionisation_energy_hse06_eV": 4.39, "electron_affinity_hse06_eV": 1.98, "gap_at_face_eV": 1.25, "filled_surface_states_above_valence_top_eV": 0.2, "empty_surface_states_below_conduction_bottom_eV": 0.45, "tensile_surface_stress_averaged_over_directions_N_per_m": 1.3, "outer_atoms_move_out_from_slab_middle_A": {"In": {"least": -0.76, "greatest": 0.23}}}, "ground_state": {"method": "r²SCAN", "program": "dft", "energy_above_hull_meV_per_atom": 0, "magnetic_order": "none"}, "notes_on_the_results": {"notes": ["Relaxing forms new In–P bonds of 2.57 Å in place of severed ones, and doubles the face's cell.", "It moves In atoms by up to 2.4 Å, so the values are of a face that has rearranged, and may no longer end as it was cut."]}, "run_times": {"this_property": ["The learned potential PET-OMat, first guess at the structure, which DFT may not use (8 atoms): 7 s on 4 vCPUs (AMD EPYC).", "The learned potential PET-OMat, screening and relaxations of candidate slabs, 3 runs (at most 128 atoms): from 22 s (1 face) to 3.8 min (14 faces) on 16 vCPUs (AMD EPYC), summing to 5.5 min.", "r²SCAN relaxation in a fixed cell, 4 runs (cell with vacuum): from 22 s (32 atoms, 8 k-points, 5 steps) to 49 s (48 atoms, 8 k-points, 7 steps) on 16 vCPUs (AMD EPYC), summing to 2.7 min.", "r²SCAN relaxation in a fixed cell, 2 runs (16 k-points, cell with vacuum): 10 s (8 atoms, 5 steps) and 11 s (16 atoms, 2 steps) on 4 vCPUs (AMD EPYC).", "r²SCAN single point, 5 runs (cell with vacuum): from 11 s (48 atoms, 2 k-points) to 38 s (48 atoms, 6 k-points) on 16 vCPUs, summing to 1.9 min.", "r²SCAN single point, 7 runs: from 6 s (8 atoms, 25 k-points, cell with vacuum) to 17 s (32 atoms, 3 k-points, cell with vacuum) on 4 vCPUs (AMD EPYC), summing to 67 s.", "r²SCAN single point with band energies, 2 runs (cell with vacuum): 48 s (48 atoms, 10 k-points, bands at 24 k-points) and 2.0 min (80 atoms, 6 k-points, bands at 17 k-points) on 16 vCPUs (AMD EPYC).", "r²SCAN single point with band energies, 3 runs: from 5 s (8 atoms, 64 k-points, bands at 1 k-point) to 19 s (16 atoms, 25 k-points, bands at 16 k-points, cell with vacuum) on 4 vCPUs (AMD EPYC), summing to 29 s.", "HSE06 single point with band energies (8 atoms, 64 k-points, bands at 4 k-points): 12 s on 16 vCPUs (AMD EPYC).", "HSE06 single point, 3 runs (cell with vacuum): from 8 s (8 atoms, 9 k-points) to 38 s (48 atoms, 2 k-points) on 16 vCPUs (AMD EPYC), summing to 81 s.", "Together these used 4.0 vCPU-hours.", "These runs were for 3 cuts of its faces together."]}}